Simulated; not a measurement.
{"material": "amorphous SiO₂/largely crystalline HfO₂ with an oxide layer of 50% La and 50% Sm", "family": "dipole layers between amorphous silica and largely crystalline hafnia", "design": {"dopant": "La", "codopant": "Sm", "share": 50}, "added_cations_1e14_per_cm2": {"La": 3.63, "Sm": 3.63}, "method": "Learned potentials made this structure. NEP89 quenched the two films, and PET-MAD relaxed them, and then, with every mass set to 25 u, melted the middle of the stack at 5000 K, held it at 3200 K for 4.5 ps, cooled it to 1400 K in 9 ps and then to 100 K, and relaxed it. r²SCAN in our DFT code at 500 eV (PAW, Γ point, dipole correction) then relaxed it for up to 12 steps, towards 0.12 eV/Å. Atoms tagged 0 stayed where the potentials put them, and those tagged 2 moved as one body. The undoped stacks' and crystalline oxides' values were calculated beforehand in our DFT code, with the same PAW files. A threshold shift is the vacuum step of a blank, which is the same stack with a layer of HfO₂, less this stack's. The learned potential is poor for open 4f shells, so it melted Y in place of Sm, and only the DFT relaxation tells the two apart. There Sm is trivalent, with its 4f electrons held in the core, so their levels are left out of the gap.", "check_against_measurements": "This method missed its check: for six elements, differences between mean shifts were 0.32 V off, where 0.25 was allowed and predicting no change gives 0.44. That supports a large change's direction, and not its size. The other quantities are unchecked. No measured shift was compared for Sm.", "limits": "There is no silicon channel, gate metal or fixed charge, and the layer was put at the interface by hand. The potentials have no explicit long-range electrostatics. PET-MAD's energies favour large dipoles more than r²SCAN's do, so it probably exaggerates differences between layers. The slab's free faces can set its gap. The melt's height is fixed by an assumed volume for each oxide, which the added thickness mostly repeats.", "note": "This is one small glass. Its step scatters from glass to glass by 0.6 to 1.2 V, depending on the layer, so only the mean of many is a prediction. A state's shares are as our DFT code divides it among the atoms, and another division would give other shares.", "caution": "Some of these results are doubtful; see the notes after them.", "zero_of_the_shifts": "The blank only adds HfO₂ to HfO₂, which should shift nothing, yet its vacuum step lies 0.26 ± 0.05 V from that of the stack with no layer, for an unknown cause. So the zero of these shifts is unsure by about that much, and those from the blank were mostly more negative than the measured ones.", "threshold_shift_of_all_cells_V": {"mean": -0.546, "standard_error": 0.072, "cells": 128, "mean_from_the_stack_with_no_layer": -0.282}, "r2SCAN": {"vacuum_step_hafnia_less_silica_eV": -2.032, "slab_gap_eV": 3.541, "highest_filled_state_shares": {"O": 0.94, "Si": 0.03, "Hf": 0.0, "La": 0.0, "Sm": 0.02}, "lowest_empty_state_shares": {"O": 0.42, "Si": 0.0, "Hf": 0.49, "La": 0.09, "Sm": 0.0}, "threshold_shift_V": 0.861, "largest_force_left_eV_per_angstrom": 0.033, "dopants": {"La": {"effective_coordination_number": 5.5, "oxygen_bond_angstrom": 2.469, "share_of_its_oxygens_on_Si": 0.25, "share_of_its_oxygens_on_Hf": 0.8}, "Sm": {"effective_coordination_number": 5.71, "oxygen_bond_angstrom": 2.339, "share_of_its_oxygens_on_Si": 0.38, "share_of_its_oxygens_on_Hf": 0.71}}, "Si_O_Si_bridges": 42, "oxygens_on_one_Si": 13, "O_O_bonds": 0}, "structure_from_the_learned_potentials": {"cell_angstrom": [10.5, 10.5, 29.0], "elements": "O O O O O Si Si O O O O O O O Si O O Si O O O Si Si Si Si O O Si O O O Si O Si O O O O O O O Si O O O Si O Si O O Si Si O O Si O Si O O Si Si O O O Si O Si O O Si O Si Hf Hf Hf Hf Hf O O O O Hf O O Hf O Hf Hf Hf O O O O Hf O Hf O O O O O O O O O O O O O O O Hf Hf O Hf O Hf O O O Hf O Hf O O O O Hf O Hf O Hf Hf Hf O O O O O O O O O Hf La O O O O Sm La Sm O O O O Sm O O La La Sm O O", "tags": "11101111001111100001111010001011000001101101100001000001001011000110000121212121212221212211122211122221221121121221221211112211111121221221221111111111111111111111", "positions_angstrom": [[3.915, 9.185, 15.17], [2.262, 7.37, 10.23], [2.397, 4.744, 9.837], [6.349, 4.383, 5.634], [6.985, 8.774, 9.343], [2.738, 8.02, 15.066], [2.854, 5.977, 10.844], [4.474, 6.172, 10.888], [3.03, 7.819, 5.986], [0.044, 4.913, 8.364], [2.03, 3.03, 13.861], [7.833, 2.637, 11.758], [7.014, 7.18, 11.311], [6.617, 4.7, 10.966], [2.014, 0.862, 10.035], [4.617, 9.996, 6.155], [5.6, 1.878, 5.64], [1.66, 4.864, 8.421], [2.139, 3.711, 7.388], [3.439, 6.7, 15.697], [2.123, 7.881, 13.588], [6.324, 3.167, 11.385], [2.458, 8.678, 9.302], [7.954, 4.515, 5.898], [6.03, 6.119, 10.492], [3.749, 8.804, 8.335], [10.024, 2.492, 7.32], [2.183, 3.877, 5.767], [5.463, 2.478, 10.22], [4.959, 3.397, 7.713], [8.832, 8.339, 12.301], [9.204, 3.472, 11.45], [3.728, 3.622, 5.338], [8.817, 10.15, 6.034], [9.662, 0.844, 5.303], [1.021, 2.878, 5.172], [1.15, 9.013, 8.333], [7.022, 2.358, 14.838], [6.301, 6.311, 8.933], [2.187, 6.271, 7.825], [0.891, 0.612, 13.713], [6.234, 3.659, 14.206], [5.723, 0.973, 8.113], [9.368, 8.87, 10.005], [0.479, 0.527, 9.508], [6.803, 7.678, 8.185], [1.872, 5.429, 5.359], [10.202, 9.527, 8.817], [5.679, 7.827, 7.016], [2.608, 9.881, 10.379], [5.149, 3.364, 6.086], [10.038, 2.383, 5.692], [9.385, 9.998, 7.536], [8.171, 4.303, 7.514], [5.798, 0.552, 6.531], [3.206, 1.62, 9.107], [9.48, 3.697, 8.262], [8.848, 3.365, 5.152], [10.423, 2.853, 12.404], [4.233, 8.568, 6.821], [7.844, 8.763, 10.832], [9.326, 3.291, 9.831], [7.244, 10.468, 6.151], [8.555, 5.945, 5.382], [9.135, 7.288, 6.101], [5.55, 3.133, 12.807], [4.761, 2.12, 8.796], [8.223, 7.359, 7.46], [0.26, 7.228, 6.279], [1.817, 6.752, 6.314], [8.934, 8.699, 5.299], [1.264, 1.945, 12.876], [0.854, 1.292, 23.412], [7.468, 4.747, 19.152], [3.449, 3.043, 22.327], [2.63, 2.001, 18.494], [8.697, 6.542, 22.304], [1.352, 8.57, 15.879], [2.332, 4.791, 22.031], [8.673, 6.181, 20.185], [7.577, 4.793, 22.019], [3.326, 3.176, 15.567], [4.82, 3.047, 23.8], [7.262, 10.037, 23.837], [6.114, 1.291, 23.423], [3.397, 9.736, 20.172], [3.45, 6.544, 22.324], [7.414, 2.049, 16.769], [8.695, 10.042, 22.303], [2.006, 3.04, 23.848], [2.221, 5.561, 12.224], [7.63, 1.293, 18.784], [1.066, 3.808, 18.845], [6.114, 4.792, 23.42], [10.064, 3.042, 23.779], [0.858, 4.79, 23.414], [1.586, 2.296, 16.58], [0.628, 4.952, 15.714], [6.706, 0.028, 16.695], [4.859, 1.299, 21.842], [4.859, 8.293, 21.84], [7.263, 6.543, 23.835], [2.005, 6.543, 23.841], [6.159, 3.355, 19.894], [7.578, 8.292, 22.016], [10.106, 1.296, 21.822], [8.95, 3.264, 20.166], [9.414, 9.66, 14.898], [10.107, 8.296, 21.824], [6.287, 9.752, 19.732], [4.659, 1.256, 18.367], [6.116, 8.29, 23.419], [10.459, 5.317, 19.738], [7.262, 3.044, 23.837], [0.858, 8.294, 23.411], [9.013, 10.048, 20.19], [3.447, 10.046, 22.323], [4.818, 10.046, 23.795], [3.436, 2.811, 20.207], [2.003, 10.043, 23.844], [5.8, 1.386, 19.913], [0.686, 6.96, 18.961], [9.55, 1.403, 19.684], [7.072, 3.858, 17.366], [10.065, 6.544, 23.778], [4.818, 6.544, 23.8], [9.364, 5.022, 18.018], [7.773, 9.547, 18.245], [3.572, 6.702, 20.18], [4.722, 8.343, 19.696], [7.759, 7.802, 17.374], [0.146, 3.673, 17.056], [8.695, 3.043, 22.304], [8.095, 6.536, 13.125], [2.331, 1.295, 22.029], [10.106, 4.791, 21.826], [1.995, 1.667, 11.456], [2.333, 8.296, 22.03], [4.857, 4.797, 21.841], [2.536, 0.075, 17.491], [10.062, 10.048, 23.777], [7.578, 1.292, 22.025], [4.25, 1.525, 15.615], [4.376, 10.31, 16.739], [5.664, 6.655, 16.198], [6.94, 7.65, 14.379], [9.274, 5.0, 12.041], [9.812, 9.648, 17.781], [9.823, 6.768, 14.149], [4.258, 4.722, 19.46], [9.92, 7.268, 16.56], [0.545, 0.206, 16.167], [7.156, 9.986, 11.644], [0.912, 1.087, 19.235], [9.419, 2.034, 16.864], [4.812, 8.517, 17.721], [0.26, 8.882, 13.331], [5.952, 5.999, 18.828], [3.514, 3.693, 17.551], [7.359, 9.902, 13.877], [0.999, 9.078, 19.683], [0.676, 5.031, 13.466], [4.998, 4.229, 15.117], [7.22, 4.929, 14.054]]}, "structure_after_r2SCAN": {"cell_angstrom": [10.5, 10.5, 29.0], "elements": "O O O O O Si Si O O O O O O O Si O O Si O O O Si Si Si Si O O Si O O O Si O Si O O O O O O O Si O O O Si O Si O O Si Si O O Si O Si O O Si Si O O O Si O Si O O Si O Si Hf Hf Hf Hf Hf O O O O Hf O O Hf O Hf Hf Hf O O O O Hf O Hf O O O O O O O O O O O O O O O Hf Hf O Hf O Hf O O O Hf O Hf O O O O Hf O Hf O Hf Hf Hf O O O O O O O O O Hf La O O O O Sm La Sm O O O O Sm O O La La Sm O O", "tags": "11101111001111100001111010001011000001101101100001000001001011000110000121212121212221212211122211122221221121121221221211112211111121221221221111111111111111111111", "positions_angstrom": [[3.52, 8.891, 14.97], [2.166, 7.364, 10.25], [2.358, 4.722, 9.838], [6.349, 4.383, 5.634], [6.949, 8.807, 9.29], [2.332, 7.742, 15.028], [2.845, 5.965, 10.806], [4.416, 6.28, 10.637], [3.03, 7.819, 5.986], [0.044, 4.913, 8.364], [1.857, 3.037, 13.733], [7.705, 2.65, 11.705], [6.856, 7.211, 11.223], [6.475, 4.727, 11.002], [1.991, 0.851, 9.987], [4.617, 9.996, 6.155], [5.6, 1.878, 5.64], [1.66, 4.864, 8.421], [2.139, 3.711, 7.388], [3.032, 6.433, 15.669], [1.641, 7.45, 13.584], [6.204, 3.166, 11.341], [2.448, 8.661, 9.302], [7.954, 4.515, 5.898], [5.969, 6.118, 10.383], [3.749, 8.804, 8.335], [10.024, 2.492, 7.32], [2.183, 3.877, 5.767], [5.369, 2.479, 10.179], [4.959, 3.397, 7.713], [8.604, 8.283, 12.217], [9.087, 3.462, 11.4], [3.728, 3.622, 5.338], [8.817, 10.15, 6.034], [9.662, 0.844, 5.303], [1.021, 2.878, 5.172], [1.15, 9.013, 8.333], [6.828, 2.235, 14.706], [6.374, 6.257, 8.858], [2.187, 6.271, 7.825], [0.787, 0.591, 13.575], [6.052, 3.564, 14.126], [5.723, 0.973, 8.113], [9.347, 8.884, 10.011], [0.448, 0.507, 9.494], [6.803, 7.678, 8.185], [1.872, 5.429, 5.359], [10.202, 9.527, 8.817], [5.679, 7.827, 7.016], [2.586, 9.876, 10.374], [5.149, 3.364, 6.086], [10.038, 2.383, 5.692], [9.385, 9.998, 7.536], [8.171, 4.303, 7.514], [5.798, 0.552, 6.531], [3.166, 1.582, 9.029], [9.48, 3.697, 8.262], [8.848, 3.365, 5.152], [10.272, 2.789, 12.308], [4.233, 8.568, 6.821], [7.765, 8.789, 10.772], [9.26, 3.264, 9.8], [7.244, 10.468, 6.151], [8.555, 5.945, 5.382], [9.135, 7.288, 6.101], [5.377, 3.075, 12.721], [4.717, 2.104, 8.752], [8.223, 7.359, 7.46], [0.26, 7.228, 6.279], [1.817, 6.752, 6.314], [8.934, 8.699, 5.299], [1.122, 1.94, 12.755], [0.407, 1.126, 23.175], [7.032, 4.602, 18.96], [3.001, 2.876, 22.09], [2.31, 1.743, 18.251], [8.25, 6.376, 22.067], [0.997, 8.392, 15.805], [1.885, 4.625, 21.795], [8.238, 6.031, 19.974], [7.13, 4.627, 21.782], [3.119, 2.991, 15.357], [4.372, 2.88, 23.564], [6.814, 9.87, 23.6], [5.666, 1.124, 23.186], [2.957, 9.612, 19.929], [3.002, 6.378, 22.088], [7.054, 1.898, 16.655], [8.248, 9.876, 22.066], [1.559, 2.874, 23.611], [2.465, 5.446, 12.23], [7.163, 1.095, 18.606], [0.795, 3.767, 18.661], [5.667, 4.626, 23.184], [9.616, 2.876, 23.542], [0.411, 4.624, 23.177], [1.264, 2.191, 16.353], [0.253, 4.91, 15.624], [6.361, -0.152, 16.456], [4.412, 1.132, 21.605], [4.412, 8.126, 21.603], [6.815, 6.376, 23.598], [1.557, 6.376, 23.604], [5.756, 3.193, 19.688], [7.131, 8.125, 21.779], [9.659, 1.129, 21.585], [8.552, 3.094, 19.927], [9.108, 9.738, 14.637], [9.659, 8.13, 21.587], [5.855, 9.585, 19.585], [4.339, 1.048, 18.082], [5.668, 8.124, 23.182], [10.034, 5.147, 19.537], [6.815, 2.877, 23.6], [0.411, 8.127, 23.175], [8.604, 9.909, 19.961], [3.0, 9.879, 22.087], [4.371, 9.879, 23.559], [3.095, 2.533, 19.972], [1.556, 9.877, 23.608], [5.349, 1.236, 19.712], [0.234, 6.805, 18.769], [9.121, 1.254, 19.347], [6.666, 3.703, 17.182], [9.618, 6.377, 23.541], [4.371, 6.378, 23.563], [8.974, 4.829, 17.836], [7.31, 9.336, 18.058], [3.081, 6.61, 19.961], [4.291, 8.202, 19.466], [7.33, 7.583, 17.209], [-0.136, 3.555, 16.904], [8.248, 2.877, 22.067], [7.839, 6.458, 13.015], [1.883, 1.128, 21.792], [9.659, 4.624, 21.589], [1.935, 1.698, 11.374], [1.886, 8.13, 21.794], [4.409, 4.631, 21.604], [2.262, -0.086, 17.207], [9.615, 9.882, 23.541], [7.13, 1.126, 21.789], [4.012, 1.318, 15.297], [4.077, 10.127, 16.441], [5.356, 6.524, 15.966], [6.634, 7.561, 14.223], [9.151, 4.999, 11.959], [9.328, 9.441, 17.585], [9.491, 6.774, 14.066], [3.756, 4.587, 19.191], [9.52, 7.082, 16.417], [0.186, 0.104, 16.049], [7.093, 10.064, 11.511], [0.502, 0.906, 18.892], [9.056, 1.914, 16.96], [4.524, 8.394, 17.506], [0.036, 8.915, 13.098], [5.532, 5.872, 18.645], [3.212, 3.406, 17.329], [7.043, 9.876, 13.725], [0.519, 8.895, 19.516], [0.651, 5.212, 13.377], [4.785, 4.086, 15.02], [7.027, 4.843, 14.017]]}, "notes_on_the_results": {"known_limit": "Where our DFT code holds a lanthanide's 4f shell in the core, it uses pslibrary's PAW files with an added f projector. That projector was set by agreement with VASP, so a repeat in VASP isn't wholly independent. "}, "run_times": ["melt and quench of 2 cells with the learned potential PET-MAD, 64 runs (164 atoms): 2,513 to 6,662 s each on 4 vCPUs (AMD EPYC, Intel Xeon).", "r²SCAN relaxation in our DFT code, 128 runs (164 atoms): 166 to 1,082 s each on 16 vCPUs (AMD EPYC, Intel Xeon).", "HSE06 single point in our DFT code, 4 runs (164 atoms): 564 to 1,004 s each on 16 vCPUs (AMD EPYC, Intel Xeon)."]}